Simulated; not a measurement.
{"title": "Dissociative adsorption, on bare Ge(100), with buckled dimers (p(2×2)): Hf(NEtMe)₄ dissociates at its bond to NEtMe", "sort": "dissociative adsorption", "process": "Steps of this sort occur in chemical vapour and atomic layer deposition. These molecules and this surface are one of many combinations that were calculated for comparison, and need not be a working process.", "equation": "Hf(NEtMe)₄ → Hf(NEtMe)₃* + NEtMe*", "notation": "A star marks what is bound to the surface. NEtMe is ethylmethylamido.", "surface": "bare Ge(100), with buckled dimers (p(2×2))", "molecules": ["Hf(NEtMe)₄, tetrakis(ethylmethylamido)hafnium (TEMAH)"], "series": [{"series": "on several surfaces: Hf(NEtMe)₄ dissociates at its bond to NEtMe", "what_changes": "the surface", "here": "bare Ge(100), with buckled dimers (p(2×2))"}, {"series": "on bare Ge(100), with buckled dimers (p(2×2)): HfL₄ dissociates at its bond to L", "what_changes": "the ligand L", "here": "NEtMe"}], "method": {"slab": "The slab was cut from the bulk crystal, with 7 atomic layers and an H-capped back. The lowest 2 layers and their H are held. The cell has r²SCAN+rVV10's own lattice constants. The p(2×2) buckling stands in for the real face's closely related c(4×2). For this record DFT relaxed all but the 32 held atoms of the slab's 72 (Ge₅₆H₁₆), in a periodic cell of 11.31 by 11.31 Å at 90° (1.28 nm²) that is 30 Å high.", "dft": "Plane-wave PAW DFT in our DFT code, with a cutoff of 510 eV (around which the plane waves fade out), a 2×2 mesh of k-points shifted from Γ by 0.5 and 0.5 of a step, Gaussian smearing of 0.01 eV and a dipole correction. Each gas is one molecule in a box, at the same cutoff. Structures were converged on r²SCAN+rVV10's own forces, to 0.03 eV/Å unless a doubt says otherwise, by our optimiser, in which a learned potential only chooses the next point. Each energy is then a single point with a search for lower electronic states, magnetic ones included. The values in HSE06-D3(BJ), rev-vdW-DF2 and RPBE are such single points on r²SCAN+rVV10's structures, and not those methods' own minima or saddles. RPBE has no dispersion term, so can put a state that dispersion binds, as it does a large adsorbed molecule, far too high.", "search": "Paths were searched with the potential PET-MAD (PET-MAD-S 1.6, learned from r²SCAN without spin), with D3(BJ) added. From 8 choices of reacting atoms it relaxed 224 poses with the bonds half made, tried to climb from 44 of them to saddles, and drove the bonds from 20 other starts, and found 6 paths, repeats included. The choices were of these sorts: with the molecule's Hf brought to a Ge atom bonded to three Ge, and its N to a Ge atom bonded to three Ge, across the bond between those; with the molecule's Hf brought to a Ge atom bonded to three Ge, and its N to a Ge atom bonded to three Ge. A second learned potential made 184 further searches for saddles and relaxed 200 poses of the adsorbed gas. 6 of the lowest paths were then tried in DFT. The record gives one that runs downhill from the gas if there is one, and otherwise the lowest, preferring those without side reactions. Each saddle has a negative curvature in DFT, and was followed down on both sides. A lower path, or another reaction altogether, may exist. Any barrier between the gas and the path's start wasn't searched for in DFT.", "zero_point_terms": "They are harmonic, from the vibrations of 19 atoms at and around the reacting bonds, with all the others held. Each is for r²SCAN+rVV10's own states, and needn't suit a method whose value is between others. None is given for a value whose free molecule isn't wholly among those atoms.", "warnings": "The optimiser's points go through the program's interface for dynamics, which can warn of a trajectory's energy whenever the search jumps to an unrelated structure. A real change of electronic state at a given structure shows against its single point, and is then listed as a doubt."}, "known_errors": ["This sort of step missed our check against measurements. Against 2 measured activation energies of water's and methanol's sticking on Si(001), with zero-point terms added, r²SCAN+rVV10 was off by 0.45 eV on average (123% of their mean size), and too low in each. On the same structures the error was 0.27 eV (74%) in HSE06-D3(BJ), 0.33 eV (92%) in rev-vdW-DF2, 0.15 eV (40%) in RPBE. An apparent activation energy of sticking is only a rough measure of the saddle's energy from the gas. No precursor was checked.", "In 97 random steps of this kind, searched with one potential, a second search with twice the tries found a path more than 0.1 eV lower, or one with no barrier, in 16, where barriers averaged 0.9 eV. Three slower ones hadn't ended, and neither search can find a mechanism that wasn't among its routes.", "On our structures, mostly of non-metals, VASP's single points repeated 133 of r²SCAN+rVV10's barriers to 0.008 eV on average (1% of their mean size), and 159 reaction energies to 0.012 eV (1%). A finer k-mesh moved such values by under 0.01 eV on average (under 1%), and by 0.17 eV at most.", "Energies are electronic ones, extrapolated to no smearing, with no zero-point, thermal or entropy terms and no spin–orbit coupling. They hold for this slab and coverage, and the slab's size wasn't varied for this case."], "doubts": ["Some of these results are doubtful; see the notes after them."], "reacting_bonds": {"site_and_mechanism": "with the molecule's Hf brought to a Ge atom bonded to three Ge, and its N to a Ge atom bonded to three Ge", "bonds_to_form": ["Hf73–Ge52", "N76–Ge53"], "bonds_to_break": ["Hf73–N76"]}, "outcome": "One saddle was found on the path.", "values": [{"quantity": "barrier", "definition": "The energy of the saddle less that of the path's start.", "eV": {"r²SCAN+rVV10": 0.65, "HSE06-D3(BJ)": 0.53, "rev-vdW-DF2": 0.56, "RPBE": 0.28}, "agreement": "The slab's 3 methods with dispersion span 0.12 eV, or 18% of r²SCAN+rVV10's value.", "zero_point_term_to_add_eV": {"r²SCAN+rVV10": -0.02}}, {"quantity": "saddle's energy from the gas", "definition": "The energy of the saddle less that of the reactants apart. It's negative where the saddle lies below the gas's level.", "eV": {"r²SCAN+rVV10": -2.13, "HSE06-D3(BJ)": -2.34, "rev-vdW-DF2": -1.55, "RPBE": 0.7}, "agreement": "The slab's 3 methods with dispersion agree on the sign, and span 0.79 eV, or 37% of r²SCAN+rVV10's value. RPBE, without dispersion, has the opposite sign to r²SCAN+rVV10."}, {"quantity": "reverse barrier", "definition": "The energy of the saddle less that of the path's end.", "eV": {"r²SCAN+rVV10": 0.39, "HSE06-D3(BJ)": 0.38, "rev-vdW-DF2": 0.34, "RPBE": 0.23}, "agreement": "The slab's 3 methods with dispersion span 0.05 eV, or 13% of r²SCAN+rVV10's value.", "zero_point_term_to_add_eV": {"r²SCAN+rVV10": -0.01}}, {"quantity": "largest rise", "definition": "Each method's own largest rise from one state to a later one, between the reactants and the products, among the states that it calculated. In r²SCAN+rVV10 it's from the path's start to the saddle.", "eV": {"r²SCAN+rVV10": 0.65, "HSE06-D3(BJ)": 0.53, "rev-vdW-DF2": 0.56, "RPBE": 0.7}, "agreement": "The slab's 3 methods with dispersion span 0.12 eV, or 18% of r²SCAN+rVV10's value.", "zero_point_term_to_add_eV": {"r²SCAN+rVV10": -0.02}}, {"quantity": "adsorption energy", "definition": "The energy of the path's start less that of the reactants apart. It's negative where the gas binds. In that state Ge53–N76 formed already, though none of the step's bonds has parted. Only places near the reacting sites were searched.", "eV": {"r²SCAN+rVV10": -2.78, "HSE06-D3(BJ)": -2.87, "rev-vdW-DF2": -2.11, "RPBE": 0.43}, "agreement": "The slab's 3 methods with dispersion agree on the sign, and span 0.76 eV, or 27% of r²SCAN+rVV10's value. RPBE, without dispersion, has the opposite sign to r²SCAN+rVV10."}, {"quantity": "reaction energy", "definition": "The energy of the path's end less that of the reactants apart. It's negative where the step releases energy. The product is the minimum in which this path ends, and may not be the lowest.", "eV": {"r²SCAN+rVV10": -2.52, "HSE06-D3(BJ)": -2.73, "rev-vdW-DF2": -1.88, "RPBE": 0.47}, "agreement": "The slab's 3 methods with dispersion agree on the sign, and span 0.85 eV, or 34% of r²SCAN+rVV10's value. RPBE, without dispersion, has the opposite sign to r²SCAN+rVV10."}, {"quantity": "reaction energy to the lowest product found", "definition": "The same equation's energy, to the lowest product of a separate search over sites and conformers, which a learned potential proposed and DFT relaxed. No path to that product was calculated. This case's series take this value. Its route or site, before it relaxed: with the molecule's Hf brought to a Ge atom bonded to three Ge, and its N to a Ge atom bonded to three Ge. In it Ge52 is bonded to Ge45, Ge44, Ge49 and Hf73; Ge53 is bonded to N88, Ge45, Ge46 and Ge50; Hf73 is bonded to N100, N76, N112, Ge52 and Ge56; N88 is bonded to C89, C87 and Ge53. It's the lower of the two in r²SCAN+rVV10, but in RPBE the product of the plain reaction energy lies lower.", "eV": {"r²SCAN+rVV10": -2.93, "HSE06-D3(BJ)": -3.12, "rev-vdW-DF2": -2.13, "RPBE": 0.67}, "agreement": "The slab's 3 methods with dispersion agree on the sign, and span 0.99 eV, or 34% of r²SCAN+rVV10's value. RPBE, without dispersion, has the opposite sign to r²SCAN+rVV10."}], "notes": ["The first path began above the adsorbed complex, and had its top at -1.80 eV from the reactants apart in r²SCAN+rVV10. So the potential also drove the step's bonds from that complex, and DFT tried the lowest of those paths. This record gives the second path. The first's last energy is -2.13 eV.", "No rate is given, since the barrier or the vibrations that were calculated don't support one."], "states": {"about": "All of these are r²SCAN+rVV10's, unless a key names another method. An atom's number is its place in the cell, and a bonded neighbour is any atom within about 1.3 times the sum of the covalent radii, which at a saddle can be a mere contact. Energies count from the surface before the step, with any arriving gas far away. An imaginary wavenumber is from DFT's curvature along a direction that the optimiser's model gave, so its size is a lower limit. Bader's charges are left out where their basins were doubtful, and on a slab with covalent bonds between like atoms, where their signs can mislead. Löwdin's are on another scale, and are too positive by the electrons that their orbitals miss, as their mean shows. A slab's gap and edges are those of the whole thin slab at its k-points, surface states and underside included, so they aren't the material's own. Those points omit Γ, so they can overstate even the slab's gap, and serve only to compare states. Where a molecule has no bound empty level, its LUMO is a state of its box. The dipole is the whole cell's, and is positive where its positive end is on top.", "in_order": [{"state": "the surface before the step", "is": "a minimum", "bonded_neighbours_Å": {"Ge52": "Ge44 2.53, Ge45 2.53, Ge49 2.53", "Ge53": "Ge46 2.44, Ge45 2.44, Ge50 2.53"}, "loewdin_charges_e": {"Ge52": -0.09, "Ge53": 0.2, "mean of all atoms": 0.03}, "gap_eV": {"r²SCAN+rVV10": 0.42, "HSE06-D3(BJ)": 0.76}, "band_edges_from_the_vacuum_eV": {"r²SCAN+rVV10": {"highest_filled": -5.0, "lowest_empty": -4.58}, "HSE06-D3(BJ)": {"highest_filled": -5.1, "lowest_empty": -4.34}}, "dipole_e_Å": -0.15}, {"state": "the arriving gas", "is": "a molecule of HfC₁₂H₃₂N₄", "lengths_Å": {"Hf73–N76": 2.04}, "bonded_neighbours_Å": {"Hf73": "N88 2.03, N76 2.04, N112 2.05, N100 2.05", "N76": "C77 1.45, C75 1.45, Hf73 2.04"}, "loewdin_charges_e": {"Hf73": 1.3, "N76": -0.44, "mean of all atoms": 0.03}, "homo_lumo_gap_eV": {"r²SCAN+rVV10": 4.32, "HSE06-D3(BJ)": 4.77}}, {"state": "the path's start", "is": "a minimum", "energy_eV": -2.78, "lengths_Å": {"Hf73–Ge52": 3.05, "N76–Ge53": 2.02, "Hf73–N76": 2.34}, "bonded_neighbours_Å": {"Ge52": "Ge45 2.46, Ge44 2.49, Ge49 2.51, Hf73 3.05", "Ge53": "N76 2.02, Ge45 2.44, Ge46 2.50, Ge50 2.53", "Hf73": "N112 2.03, N88 2.04, N76 2.34, N100 2.36, Ge52 3.05, Ge50 3.22", "N76": "C77 1.48, C75 1.49, Ge53 2.02, Hf73 2.34"}, "loewdin_charges_e": {"Ge52": -0.32, "Ge53": 0.26, "Hf73": 1.3, "N76": -0.38, "mean of all atoms": 0.03}, "gap_eV": {"r²SCAN+rVV10": 0.57, "HSE06-D3(BJ)": 0.92}, "dipole_e_Å": 0.82, "other_bonds_since_the_reactants": "Ge49–N100 and Ge50–Hf73 formed"}, {"state": "the saddle", "is": "a saddle", "energy_eV": -2.13, "lengths_Å": {"Hf73–Ge52": 2.73, "N76–Ge53": 1.93, "Hf73–N76": 3.5}, "angles_deg": {"N76–Hf73–Ge52": 72, "Hf73–N76–Ge53": 105}, "imaginary_wavenumber_per_cm": 26, "bonded_neighbours_Å": {"Ge52": "Ge45 2.45, Ge44 2.49, Ge49 2.64, Hf73 2.73", "Ge53": "N76 1.93, Ge45 2.45, Ge46 2.51, Ge50 2.55", "Hf73": "N88 1.99, N112 2.03, N100 2.19, Ge52 2.73", "N76": "C77 1.46, C75 1.46, Ge53 1.93"}, "loewdin_charges_e": {"Ge52": -0.27, "Ge53": 0.32, "Hf73": 1.25, "N76": -0.39, "mean of all atoms": 0.03}, "gap_eV": {"r²SCAN+rVV10": 0.62, "HSE06-D3(BJ)": 0.98}, "dipole_e_Å": 0.91, "other_bonds_since_the_reactants": "Ge49–N100 formed"}, {"state": "the path's end", "is": "a minimum", "energy_eV": -2.52, "lengths_Å": {"Hf73–Ge52": 2.67, "N76–Ge53": 1.88, "Hf73–N76": 4.75}, "bonded_neighbours_Å": {"Ge52": "Ge45 2.48, Ge44 2.48, Ge49 2.67, Hf73 2.67", "Ge53": "N76 1.88, Ge45 2.46, Ge46 2.49, Ge50 2.56", "Hf73": "N88 1.99, N112 2.00, N100 2.18, Ge52 2.67, C87 2.77", "N76": "C77 1.45, C75 1.45, Ge53 1.88"}, "loewdin_charges_e": {"Ge52": -0.23, "Ge53": 0.34, "Hf73": 1.14, "N76": -0.41, "mean of all atoms": 0.03}, "gap_eV": {"r²SCAN+rVV10": 0.65, "HSE06-D3(BJ)": 1.01}, "dipole_e_Å": 0.92, "other_bonds_since_the_reactants": "Ge49–N100 formed"}]}, "structures": {"about": "Positions in Å of the reacting groups and the atoms that hold them, with the vacuum along +z. The slab is periodic in its plane, so two bonded atoms may be printed a cell apart. The minima and saddles are r²SCAN+rVV10's.", "the path's start": "Ge44 7.11 1.58 14.09; Ge45 9.75 4.29 13.84; Ge46 12.70 7.20 14.13; Ge49 6.34 5.10 15.07; Ge50 8.83 7.94 15.54; Ge52 8.13 3.39 15.46; Ge53 10.61 6.21 15.08; Hf73 8.47 5.51 17.63; C74 11.92 3.81 18.39; C75 11.50 4.27 17.01; N76 10.72 5.55 16.99; C77 11.50 6.58 17.71; H78 11.08 3.85 19.09; H79 12.73 4.41 18.79; H80 12.27 2.78 18.33; H81 12.40 4.40 16.39; H82 10.89 3.51 16.51; H83 11.54 6.37 18.78; H84 11.05 7.56 17.56; H85 12.53 6.61 17.33; C86 7.67 1.57 18.53; C87 8.81 2.56 18.70; N88 8.39 3.95 18.95; C89 7.88 4.05 20.30; H90 8.07 0.57 18.35; H91 7.05 1.84 17.67; H92 7.03 1.52 19.42; H93 9.45 2.25 19.54; H94 9.43 2.53 17.80; H95 7.00 3.40 20.44; H96 8.63 3.73 21.04; H97 7.57 5.06 20.54; C98 4.93 5.22 19.12; C99 5.35 4.76 17.73; N100 6.20 5.75 17.00; C101 5.47 7.03 16.95; H102 4.55 4.37 19.68; H103 5.76 5.65 19.67; H104 4.13 5.97 19.08; H105 4.45 4.57 17.14; H106 5.90 3.82 17.79; H107 5.33 7.45 17.94; H108 6.01 7.76 16.34; H109 4.48 6.88 16.50; C110 10.29 7.96 20.67; C111 9.37 6.78 20.35; N112 8.61 6.90 19.10; C113 7.89 8.17 19.05; H114 10.92 8.23 19.82; H115 9.73 8.85 20.96; H116 10.94 7.70 21.50; H117 8.68 6.68 21.20; H118 9.95 5.86 20.31; H119 7.29 8.24 18.15; H120 7.22 8.28 19.92; H121 8.57 9.02 19.04", "the saddle": "Ge44 7.08 1.54 14.02; Ge45 9.77 4.35 13.88; Ge46 12.67 7.15 14.17; Ge49 6.21 5.14 15.09; Ge50 8.92 8.08 15.62; Ge52 8.12 3.34 15.38; Ge53 10.60 6.22 15.23; Hf73 7.48 4.46 17.80; C74 11.44 3.36 18.24; C75 11.49 4.14 16.94; N76 10.74 5.41 16.97; C77 11.35 6.33 17.93; H78 10.40 3.18 18.54; H79 11.94 3.88 19.06; H80 11.93 2.40 18.11; H81 12.55 4.33 16.67; H82 11.07 3.52 16.14; H83 11.20 5.98 18.96; H84 10.89 7.32 17.84; H85 12.43 6.44 17.76; C86 7.01 0.38 17.97; C87 7.66 1.58 18.64; N88 6.82 2.78 18.65; C89 5.63 2.63 19.46; H90 7.69 -0.48 17.99; H91 6.79 0.61 16.93; H92 6.08 0.09 18.47; H93 7.93 1.33 19.68; H94 8.60 1.81 18.12; H95 4.84 2.07 18.94; H96 5.86 2.10 20.40; H97 5.22 3.61 19.74; C98 3.94 5.64 18.81; C99 4.44 5.13 17.47; N100 5.78 5.65 17.08; C101 5.80 7.12 17.24; H102 3.10 5.01 19.13; H103 4.71 5.60 19.58; H104 3.58 6.66 18.75; H105 3.72 5.42 16.69; H106 4.47 4.04 17.45; H107 5.69 7.40 18.29; H108 6.74 7.53 16.87; H109 4.97 7.56 16.67; C110 9.49 4.82 21.42; C111 8.09 4.98 20.83; N112 8.08 5.46 19.45; C113 8.43 6.87 19.36; H114 10.07 4.10 20.85; H115 10.04 5.77 21.43; H116 9.43 4.47 22.45; H117 7.51 5.68 21.46; H118 7.58 4.02 20.87; H119 8.50 7.20 18.32; H120 7.67 7.49 19.85; H121 9.39 7.10 19.82", "the path's end": "Ge44 7.06 1.54 13.98; Ge45 9.80 4.35 14.00; Ge46 12.69 7.18 14.10; Ge49 6.13 5.15 15.10; Ge50 8.94 8.09 15.68; Ge52 8.05 3.31 15.41; Ge53 10.69 6.26 15.27; Hf73 6.78 3.77 17.72; C74 11.67 3.47 18.20; C75 11.87 4.32 16.96; N76 11.11 5.56 16.97; C77 11.65 6.55 17.88; H78 10.61 3.20 18.30; H79 11.98 3.98 19.11; H80 12.26 2.55 18.12; H81 12.95 4.52 16.81; H82 11.57 3.73 16.09; H83 11.67 6.17 18.91; H84 11.03 7.45 17.87; H85 12.68 6.86 17.62; C86 6.66 -0.14 17.86; C87 6.83 1.15 18.64; N88 5.80 2.17 18.40; C89 4.49 1.82 18.92; H90 7.44 -0.86 18.12; H91 6.74 0.04 16.79; H92 5.69 -0.61 18.06; H93 6.87 0.94 19.72; H94 7.81 1.58 18.38; H95 4.07 0.94 18.42; H96 4.56 1.60 19.99; H97 3.79 2.64 18.77; C98 3.84 5.50 18.85; C99 4.21 5.29 17.39; N100 5.65 5.52 17.10; C101 6.03 6.89 17.50; H102 2.84 5.10 19.03; H103 4.53 4.98 19.52; H104 3.83 6.55 19.12; H105 3.60 5.93 16.74; H106 3.97 4.26 17.10; H107 5.97 7.01 18.58; H108 7.05 7.11 17.19; H109 5.37 7.62 17.02; C110 9.08 3.11 21.09; C111 7.79 3.83 20.68; N112 7.81 4.35 19.32; C113 8.68 5.51 19.16; H114 9.27 2.27 20.43; H115 9.94 3.78 21.06; H116 8.99 2.73 22.11; H117 7.60 4.66 21.38; H118 6.95 3.14 20.77; H119 8.71 5.83 18.11; H120 8.33 6.36 19.77; H121 9.71 5.29 19.41"}, "notes_on_the_results": {"doubts": ["Another proposed path, which might be lower, came to nothing in DFT. The path has a hump, at which no saddle was found.", "In the saddle the molecule comes within 2.7 Å of its periodic image, so the values are those of a crowded layer.", "At the saddle none of the step's own bonds is clearly forming or breaking: each is either well beyond a bond's length or little changed by the unstable mode, in which H97 moves most. So it's either a very loose saddle or that of another motion on the way, such as a group's turning. Values that rest on it are this path's, and a better path may lie lower."]}, "run_times": ["search for the step's paths with the learned potential PET-MAD and D3(BJ), 2 runs (121 atoms): 6,124 to 12,103 s each on 16 vCPUs (AMD EPYC, Intel Xeon).", "first guesses at the step's saddles with the learned potential PET-MAD and D3(BJ), 2 runs (121 atoms): 599 to 623 s each on 16 vCPUs (AMD EPYC).", "searches for saddles and their ends with a learned potential, and not DFT, 6 runs (121 atoms): 38 to 459 s each on one shared H100.", "turning groups about their bonds, with no energies, 2 runs: 3 s each on 4 vCPUs (AMD EPYC, Intel Xeon).", "relaxations with a learned potential, and not DFT, 3 runs (121 atoms): 60 to 86 s each on one shared H100.", "checks of the proposed structures with the learned potential PET-MAD and D3(BJ), 3 runs (121 atoms): 28 to 437 s each on 8 vCPUs (AMD EPYC, Intel Xeon).", "r²SCAN+rVV10 relaxation in our DFT code, with the learned potential PET-MAD choosing the steps, 13 runs (72 to 121 atoms): 82 to 796 s each on 16 vCPUs (AMD EPYC, Intel Xeon).", "r²SCAN+rVV10 single point in our DFT code, with a search for lower electronic states, 22 runs (72 to 121 atoms): 236 to 687 s each on 16 vCPUs (AMD EPYC, AMD EPYC 9755, Intel Xeon).", "r²SCAN+rVV10 relaxation of a molecule in our DFT code, with the learned potential PET-MAD choosing the steps (49 atoms): 59 s on 16 vCPUs (AMD EPYC).", "r²SCAN+rVV10 single point of a molecule in our DFT code, with a search for lower electronic states (49 atoms): 69 s on 16 vCPUs (AMD EPYC).", "r²SCAN+rVV10 search for saddles and their ends in our DFT code, with the learned potential PET-MAD choosing the steps, 3 runs (121 atoms): 2,733 to 11,066 s each on 16 vCPUs (AMD EPYC, AMD EPYC 9755, Intel Xeon).", "search for the lowest product with the learned potential PET-MAD and D3(BJ) (121 atoms): 981 s on 16 vCPUs (AMD EPYC).", "rev-vdW-DF2 single point in our DFT code, with a search for lower electronic states, 2 runs (72 to 121 atoms): 126 to 158 s each on 16 vCPUs (AMD EPYC).", "RPBE single point in our DFT code, with a search for lower electronic states, 2 runs (72 to 121 atoms): 99 to 200 s each on 16 vCPUs (AMD EPYC).", "HSE06-D3(BJ) single point in our DFT code, with a search for lower electronic states, 2 runs (72 to 121 atoms): 24 to 28 s each on one H200.", "rev-vdW-DF2 single point of a molecule in our DFT code, with a search for lower electronic states (49 atoms): 48 s on 16 vCPUs (AMD EPYC).", "RPBE single point of a molecule in our DFT code, with a search for lower electronic states (49 atoms): 21 s on 16 vCPUs (AMD EPYC).", "HSE06-D3(BJ) single point of a molecule in our DFT code, with a search for lower electronic states (49 atoms): 12 s on one H200.", "rev-vdW-DF2 single points on 3 structures in our DFT code, with a search for lower electronic states, 3 runs (121 atoms): 411 to 1,143 s each on 16 vCPUs (AMD EPYC, AMD EPYC 9755).", "RPBE single points on 3 structures in our DFT code, with a search for lower electronic states, 3 runs (121 atoms): 481 to 1,098 s each on 16 vCPUs (AMD EPYC, AMD EPYC 9755).", "HSE06-D3(BJ) single points on 3 structures in our DFT code, with a search for lower electronic states (121 atoms): 76 s on one H200.", "r²SCAN+rVV10 force constants by finite differences in our DFT code, 13 runs (49 to 121 atoms): 541 to 5,513 s each on 16 vCPUs (AMD EPYC, AMD EPYC 9755).", "HSE06-D3(BJ) single points on 3 structures in our DFT code, with a search for lower electronic states, 2 runs (121 atoms): 76 to 78 s each on one H100.", "search for paths from the adsorbed complex with the learned potential PET-MAD and D3(BJ) (121 atoms): 5,405 s on 8 vCPUs (AMD EPYC 9755).", "r²SCAN+rVV10 search for a saddle in our DFT code, with the learned potential PET-MAD choosing the steps, 2 runs (121 atoms): 545 to 856 s each on 16 vCPUs (AMD EPYC 9755)."]}